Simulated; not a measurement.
{"formula": "CuP2Se", "space_group": "Pbca", "property": "refractive index and optical absorption", "method": {"name": "r²SCAN+rVV10 by independent particles, moved to HSE06's gap, without excitons, local fields, phonons or spin–orbit coupling", "program": "dft", "known_error": "In our tests on 54 crystals with direct gaps over 1.2 eV, it missed the refractive index measured below the gap by 3% on average, while Abbe numbers were about a quarter too high, and absorption near the edge was often only half the measured."}, "notes": ["Local fields would lower the index and the absorption most for light polarised perpendicular to its layers. In our tests on four layered semiconductors, that index less the one within the layers was 0.2 to 0.6 too high, so a large birefringence may be half the real one, and a small one many times too small or of the wrong sign.", "The onsets share the error of HSE06's gap. In our tests on 80 compounds of Cu or Ag, HSE06 missed the measured gap by 0.35 eV on average, and was usually too narrow.", "Coordinates of k are in the reciprocal axes of the conventional cell.", "The remaining notes are on the crystal's structure and ground state.", "r²SCAN+rVV10 puts Cu's and Ag's filled d levels too high, so such a compound's gap is typically 0.6 to 1.1 eV too narrow, and can close."], "values": {"refractive_index_at_long_wavelengths": 3.36, "electronic_permittivity": 11.3, "refractive_index_at_589_nm": 4.28, "refractive_index_at_589_nm_by_polarisation": {"along a": 4.84, "along b": 3.82, "along c": 4.12}, "birefringence_at_long_wavelengths": 0.295, "birefringence_at_589_nm": 1.017, "abbe_number": null, "onset_of_direct_absorption_at_1_per_μm_eV": 1.68, "onset_above_band_gap_eV": 0.22, "onset_of_direct_absorption_at_10_per_μm_eV": 2.05, "direct_absorption_at_589_nm_per_μm": 14, "efficiency_of_an_ideal_solar_cell_0.5_μm_thick_by_direct_absorption_percent": 25.8}, "structure": {"cell": {"a": 5.596, "b": 6.492, "c": 16.638}, "sites": [["Cu", "8c", 0.1613, 0.0742, 0.1205], ["P", "8c", 0.1975, 0.7161, 0.4072], ["P", "8c", 0.1959, 0.52, 0.996], ["Se", "8c", 0.0095, 0.7447, 0.6807]], "relaxed_in": "r²SCAN+rVV10", "starting_structure": "a calculated one from the Materials Cloud three-dimensional crystals database, as copied in the data set Massive Atomic Diversity"}, "ground_state": {"method": "r²SCAN+rVV10", "program": "dft", "energy_above_hull_meV_per_atom": 0, "magnetic_order": "none"}, "notes_on_the_results": {"notes": ["Every transition is moved up by 0.59 eV, which makes the least direct gap 1.54 eV, as in HSE06. The band gap in HSE06 is 1.46 eV, and without phonons nothing is absorbed between the two.", "The transition across r²SCAN+rVV10's least direct gap, at a point near k = (0.3, 0, 0.01), is weak: its Kane energy 2|p|²/m is 0.03 eV, as a mean over polarisations (0.00 along a, 0.08 along b and 0.00 along c). The first transition at that point whose mean Kane energy is 1 eV or more lies 0.99 eV higher.", "Some polarisation reaches 1 per μm at 1.56 eV, and at 1.80 eV all of them do, a spread of 0.24 eV. By axis, it is first reached at 1.80 eV along a, 1.56 eV along b and 1.74 eV along c.", "Up to 9 eV, the mean ε₂, smoothed, has peaks of 13 at 3.8 eV and 12 at 6.3 eV.", "Light of 589 nm lies above the direct gap, so the index there is the real part of a complex one, which we haven't tested and which can change fast with the wavelength. The mean index doesn't rise from 656 nm to 486, where it is 4.11 and 4.03, so it has no Abbe number.", "Sunlight (AM1.5G) offers 30.4 mA/cm² above the band gap of 1.46 eV, of which a film 500 nm thick on a mirror, with no reflection at its front, absorbs 24.2 by direct transitions. With only the radiative loss of a perfect absorber with that gap, a film's efficiency would be 25.8%."]}, "run_times": {"this_property": ["HSE06 single point with band energies (32 atoms, 30 k-points, bands at 10 k-points): 90 s on 32 vCPUs (AMD EPYC).", "r²SCAN+rVV10 single point with independent-particle optics, 2 runs (32 atoms, 60 k-points): 35 s (1 k-point for the optics, 44 empty bands) and 12 min (118 empty bands) on 16 vCPUs (AMD EPYC).", "Together these used 4.1 vCPU-hours."]}}